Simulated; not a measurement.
{"formula": "Zr2Ni2In", "space_group": "P4_2/mnm", "property": "optical response and colour of a metal", "method": {"name": "r²SCAN", "program": "dft", "known_error": "In our tests on 21 metals, its reflectance near 633 nm missed the measured one by 4 percentage points in the median, but by 19 to 28 in copper, TiN and AuAl₂, and in an earlier test by 38 in VN."}, "notes": ["The spectrum is that of independent particles, without local fields or spin–orbit coupling. The free electrons' damping isn't calculated, but taken as 0.1 eV. The transitions between bands are smeared by 0.1 eV, and their lifetimes, which would smooth peaks and dips, are left out.", "A reflectance is a flat surface's at normal incidence, and the colour is that of its mirror reflection in daylight. They and ε are means over polarisations. The film is free-standing and has that mean ε, and the sunlight is AM1.5G. The sphere is far smaller than the wavelength, and a value for a range is a mean over photon energy.", "The lowest plasmon is taken as the first energy at which ε₁ rises through zero with an ε₂ under 2, or under 5 if that zero is sharp. The strongest peak of energy loss can lie far higher. Over 8 eV ε₁ often grazes zero, so the plasmon can be many eV wide, and another zero could have counted. Its energy hasn't been tested against measurement."], "values": {"unscreened_plasma_energy_of_free_electrons_eV": 3.16, "least_unscreened_plasma_energy_over_polarisations_eV": 2.34, "polarisation_of_plasmon_and_onset": "along c", "lowest_plasmon_eV": 15.33, "interband_onset_eV": null, "reflectance_percent": {"450 nm": 51, "550 nm": 55, "633 nm": 54, "650 nm": 53}, "permittivity_at_633_nm": {"ε1": 5.0, "ε2": 25}, "interband_ε2": {"0.5 eV": 46, "0.75 eV": 39, "1 eV": 32, "1.25 eV": 38, "1.5 eV": 24, "2 eV": 25, "3 eV": 19, "5 eV": 9.8}, "colour_CIELAB": {"L*": 79, "a*": 0, "b*": 3, "C*": 3}, "sunlight_absorbed_by_an_opaque_piece_percent": 43, "daylight_through_a_10_nm_film_percent": 20, "width_of_hyperbolic_range_eV": 0.0, "absorption_of_a_small_sphere_in_water_um2_per_um3": {"400 to 700 nm": 13, "700 to 1350 nm": 4.9}, "mean_interband_ε2_from_800_to_2500_nm": 36}, "structure": {"cell": {"a": 7.169, "c": 6.656}, "sites": [["Zr", "4f", 0.1607, 0.1607, 0], ["Zr", "4g", 0.3251, 0.6749, 0], ["Ni", "8j", 0.375, 0.375, 0.2301], ["In", "4d", 0, 0.5, 0.25]], "relaxed_in": "r²SCAN", "starting_structure": "a calculated one from the Materials Project"}, "ground_state": {"method": "r²SCAN", "program": "dft", "energy_above_hull_meV_per_atom": 0, "magnetic_order": "none"}, "notes_on_the_results": {"notes": ["The free electrons' plasma energy is 3.16 eV (2.3 across c and 4.4 along c). The plasmon is given for light polarised along c, where the crystal conducts best. That polarisation's ε₁ first rises through zero at 1.11 eV, but with an ε₂ of 29 that is too damped to count as a plasmon. The lowest zero that is sharp, or has little loss, is the plasmon at 15.33 eV.", "For light polarised along c, the ε₂ of the transitions between bands is already over 1 at 0.3 eV, the lowest energy that is looked at, so no onset is given. A clear window, in which it stays under 1 just above the plasmon, is looked for only where the plasmon lies under 5 eV.", "At 633 nm, depending on the polarisation, it reflects 56% across c and 51% along c, a contrast of 4 points by the unrounded values.", "The absorption of a small sphere of it in water has no strong, clear peak between 0.5 and 5 eV, but rises to 53 μm² per μm³ by 5 eV. The sphere's plasmon needs ε₁ near −3.5 and a small ε₂.", "From 0.40 eV to 1.10 eV, ε₁ is negative for one polarisation and positive for another, and that is the widest of several such stretches. But to count as hyperbolic it has to be larger in size than ε₂ in both, and no such range is 0.05 eV wide. Within that stretch it comes nearest at 0.53 eV, where ε is 26 + 43i across c and −83 + 71i along c."]}, "run_times": {"this_property": ["r²SCAN single point with independent-particle optics (20 atoms, 180 k-points, 45-point k-mesh for the optics, 329 bands, k·p interpolation between the k-points): 5.8 min on 4 vCPUs (Intel Xeon)."]}}